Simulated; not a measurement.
{"formula": "Mg15Si", "space_group": "P-6m2", "property": "optical response and colour of a metal", "method": {"name": "r²SCAN", "program": "dft", "known_error": "In our tests on 21 metals, its reflectance near 633 nm missed the measured one by 4 percentage points in the median, but by 19 to 28 in copper, TiN and AuAl₂, and in an earlier test by 38 in VN."}, "notes": ["The spectrum is that of independent particles, without local fields or spin–orbit coupling. The free electrons' damping isn't calculated, but taken as 0.1 eV. The transitions between bands are smeared by 0.1 eV, and their lifetimes, which would smooth peaks and dips, are left out.", "A reflectance is a flat surface's at normal incidence, and the colour is that of its mirror reflection in daylight. They and ε are means over polarisations. The film is free-standing and has that mean ε, and the sunlight is AM1.5G. The sphere is far smaller than the wavelength, and a value for a range is a mean over photon energy.", "The lowest plasmon is taken as the first energy at which ε₁ rises through zero with an ε₂ under 2, or under 5 if that zero is sharp. The strongest peak of energy loss can lie far higher. Over 8 eV ε₁ often grazes zero, so the plasmon can be many eV wide, and another zero could have counted. Its energy hasn't been tested against measurement."], "structure": {"cell": {"a": 6.283, "c": 10.193}, "sites": [["Mg", "1a", 0, 0, 0], ["Mg", "2h", "1/3", "2/3", 0.2478], ["Mg", "3j", 0.5016, 0.4984, 0], ["Mg", "3k", 0.4974, 0.5026, 0.5], ["Mg", "6n", 0.8354, 0.1646, 0.2578], ["Si", "1b", 0, 0, 0.5]], "relaxed_in": "r²SCAN", "starting_structure": "a calculated one from the Alexandria database"}, "values": {"unscreened_plasma_energy_of_free_electrons_eV": 5.05, "polarisation_of_plasmon_and_onset": "none, as they are those of the mean ε", "lowest_plasmon_eV": 11.65, "interband_onset_eV": null, "reflectance_percent": {"450 nm": 88, "550 nm": 88, "633 nm": 87, "650 nm": 87}, "permittivity_at_633_nm": {"ε1": -32, "ε2": 15}, "interband_ε2": {"0.5 eV": 151, "0.75 eV": 112, "1 eV": 81, "1.25 eV": 50, "1.5 eV": 31, "2 eV": 14, "3 eV": 3.7, "5 eV": 0.69}, "plasmonic_quality_−ε1/ε2_at_633_nm": 2.1, "colour_CIELAB": {"L*": 95, "a*": 0, "b*": 0, "C*": 0}, "sunlight_absorbed_by_an_opaque_piece_percent": 13, "daylight_through_a_10_nm_film_percent": 20, "width_of_hyperbolic_range_eV": 0.0, "absorption_of_a_small_sphere_in_water_um2_per_um3": {"400 to 700 nm": 5.5, "700 to 1350 nm": 1.4}, "mean_interband_ε2_from_800_to_2500_nm": 80}, "ground_state": {"method": "r²SCAN", "program": "dft", "energy_above_hull_meV_per_atom": 68, "magnetic_order": "none"}, "notes_on_the_results": {"notes": ["The free electrons' plasma energy is 5.05 eV (5.0 across c and 5.1 along c). With the transitions between bands, the lowest plasmon lies at 11.65 eV, where the mean ε₁ rises through zero and ε₂, with the free electrons' part, is 0.06.", "The mean ε₂ of the transitions between bands is already over 1 at 0.3 eV, the lowest energy that is looked at, so no onset is given. But it falls under 1 higher up. Counting only energies below 5 eV, it stays there longest from 4.47 eV, and that stretch lasts up to 19 eV, as far as is looked. A clear window, in which it stays under 1 just above the plasmon, is looked for only where the plasmon lies under 5 eV.", "At 633 nm, depending on the polarisation, it reflects 86% across c and 88% along c, a contrast of 2 points.", "The absorption of a small sphere of it in water has no strong, clear peak between 0.5 and 5 eV, but rises to 267 μm² per μm³ by 5 eV. The sphere's plasmon needs ε₁ near −3.5 and a small ε₂."]}, "run_times": {"this_property": ["r²SCAN single point with independent-particle optics (16 atoms, 245 k-points, 99 empty bands): 41 min on 4 vCPUs (AMD EPYC)."]}}